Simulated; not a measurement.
{"formula": "Y3Pt2ZnIn3", "space_group": "P-62m", "property": "relaxed structure and formation energy", "method": {"name": "r²SCAN", "program": "dft", "known_error": "On alloys and other crystals with few anions or none in our tests, it missed measured formation enthalpies by 0.05 eV per atom and volumes by 1.5% on average. Its competing phases and elements may have used any of our builds. Put on one zero, their energies agreed within 0.13 meV per atom in nine of ten, but about one magnetic run in fifty ended in another state."}, "notes": ["A learned potential took the relaxation's first steps, and DFT finished it. No distortion of lower symmetry was looked for, except any that an order of spins or orbitals brings, so the crystal may be unstable against one.", "The values with spin–orbit coupling rest on a further run, with no atom moved. All the others leave it out.", "The hull is built from a list of measured and predicted phases of these elements, in the same method. Most of those were relaxed by a learned potential and then loosely by DFT, which in a few left the potential's cell as it was.", "In our tests the cohesive energies of 22 transition metals missed by 0.4 eV per atom on average, and a compound carries its elements' errors in proportion.", "The states at the Fermi level are averaged over about 0.1 eV.", "Our list of phases has no other structure of this formula, so none was compared."], "values": {"formation_energy_eV_per_atom": -0.948, "energy_above_hull_meV_per_atom": 1, "cohesive_energy_eV_per_atom": 4.55, "band_gap_eV": 0.0, "states_at_fermi_level_per_eV_per_atom": 0.37, "unenhanced_sommerfeld_coefficient_mJ_per_K2_per_mol_of_atoms": 0.88, "density_g_per_cm3": 9.07, "volume_Å3_per_atom": 21.7, "magnetic_order": "none", "formation_energy_with_spin_orbit_eV_per_atom": -0.939, "band_gap_with_spin_orbit_eV": 0.0, "states_at_fermi_level_with_spin_orbit_per_eV_per_atom": 0.36, "dimensions_of_bonding": 3, "is_polar": false, "nearest_neighbours_Å": {"Zn–In": 2.76, "Pt–In": 2.89, "Y–Pt": 3.01}, "neighbours": {"Y": "4 Pt at 3.01 Å, 1 Zn at 3.15 Å and 6 In (2 at 3.18 and 4 at 3.35 Å)", "Pt": "3 In at 2.89 Å and 6 Y at 3.01 Å", "Zn": "6 In at 2.76 Å and 3 Y at 3.15 Å", "In": "2 Zn at 2.76 Å, 2 Pt at 2.89 Å and 6 Y (2 at 3.18 and 4 at 3.35 Å)"}, "shortest_distances_of_other_pairs_Å": {"In–In": 3.49, "Y–Y": 3.79, "Pt–Pt": 3.79, "Zn–Zn": 3.79}, "lowest_mixture_of_other_formulas": [{"formula": "YPtIn", "space_group": "P-62m", "share_of_atoms": 0.667, "formation_energy_eV_per_atom": -1.126, "structure_is_from": "the Materials Project"}, {"formula": "YZnIn", "space_group": "P6_3mc", "share_of_atoms": 0.333, "formation_energy_eV_per_atom": -0.593, "structure_is_by_analogy": true}], "energy_above_that_mixture_meV_per_atom": 1}, "structure": {"cell": {"a": 7.713, "c": 3.79}, "sites": [["Y", "3f", 0.4086, 0, 0], ["Pt", "2d", "1/3", "2/3", 0.5], ["Zn", "1a", 0, 0, 0], ["In", "3g", 0.739, 0, 0.5]], "relaxed_in": "r²SCAN", "before_relaxation": {"source": "a guess, made by putting other elements into another crystal's structure, and relaxing or resizing it with learned potentials", "space_group": "P-62m", "cell": {"a": 7.685, "c": 3.83}, "sites": [["Y", "3f", 0.4092, 0, 0], ["Pt", "2d", "1/3", "2/3", 0.5], ["Zn", "1a", 0, 0, 0], ["In", "3g", 0.7395, 0, 0.5]]}}, "notes_on_the_results": {"notes": ["The formation energy is relative to hcp Y (ferromagnetic in r²SCAN, unlike the real metal; the moments lower that metal by about 40 meV per Y atom), fcc Pt, hcp Zn and tetragonal In.", "The relaxed crystal is itself among the listed phases, one built by analogy with a form of Y₃NiPt₂In₃.", "No lower state came from starting with parallel spins."]}, "run_times": {"relaxation_and_ground_state": ["The learned potential PET-MAD, first guess at the structure, which DFT may not use (9 atoms): 10 s on 4 vCPUs (AMD EPYC).", "r²SCAN single point, 5 runs (9 atoms): from 12 s (250 k-points, light settings) to 22 s (250 k-points, spin-polarised, light settings) on 4 vCPUs (AMD EPYC), summing to 83 s.", "r²SCAN relaxation (9 atoms, 250 k-points, 6 steps): 26 s on 4 vCPUs (AMD EPYC).", "r²SCAN relaxation (9 atoms, 637 k-points, 6 steps): 18 s on 16 vCPUs (AMD EPYC).", "r²SCAN single point with band energies (9 atoms, 275 k-points, bands at 128 k-points): 16 s on 16 vCPUs (AMD EPYC).", "r²SCAN single point with density of states (9 atoms, 128 k-points, 1,024-point k-mesh for the density of states): 19 s on 4 vCPUs (AMD EPYC).", "r²SCAN+SOC single point with density of states (9 atoms, 128 k-points, 1,024-point k-mesh for the density of states): 24 s on 16 vCPUs (AMD EPYC).", "Together these used 25 vCPU-minutes."]}}